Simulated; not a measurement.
{"formula": "Mn2I3Br3", "space_group": "Pm", "property": "band gap", "method": {"name": "HSE06, without phonons or spin–orbit coupling", "program": "dft", "known_error": "In our tests HSE06 left no gap in two magnets that are measured to have one of about 1 eV or more."}, "notes": ["The calculation keeps the crystal's symmetry, so it could miss a gap that needs orbitals or charges to order, or atoms to pair.", "The remaining notes are on the crystal's structure and ground state.", "r²SCAN+U+rVV10 can choose the wrong magnetic order, or give one to a crystal that really has none."], "caution": "The crystal's structure or ground state is in some doubt; see the notes after the results.", "structure": {"cell": {"a": 6.215, "b": 6.85, "c": 6.329, "beta": 109.36}, "sites": [["Mn", "2c", 0, 0.2608, 0], ["I", "1a", 0.0422, 0, 0.6502], ["I", "1a", 0.3328, 0, 0.3222], ["I", "1b", 0.6673, 0.5, 0.6676], ["Br", "1a", 0.6926, 0, -0.0026], ["Br", "1b", 0.3153, 0.5, 0.971], ["Br", "1b", 0.963, 0.5, 0.3059]], "relaxed_in": "r²SCAN+U+rVV10 (U = 1.7 eV on Mn)", "starting_structure": "a calculated one from the Open Quantum Materials Database"}, "values": {"band_gap_eV": 0.0, "sizes_of_the_largest_moments_within_atomic_spheres_μB": {"Mn": 4.44, "I": 0.3}}, "ground_state": {"method": "r²SCAN+U+rVV10", "program": "dft", "energy_above_hull_meV_per_atom": 189, "band_gap_eV": 0.0, "band_gap_with_spin_orbit_eV": 0.0, "magnetic_order": "ferromagnetic", "kind_of_order_is_decided_in_this_method": false}, "notes_on_the_results": {"notes": ["It isn't counted as a half-metal in HSE06: the majority spin has a gap of 0.22 eV, but the Fermi level lies at or beyond its upper edge.", "The remaining notes are on the crystal's structure and ground state.", "The magnetic order is undecided, since the lowest states are too close to rank with confidence.", "The crystal comes out as a metal with its U, which suits insulators: a U favours moments, and an order of charges or orbitals that would open a gap can be missed."]}, "run_times": {"this_property": ["HSE06 single point with band energies, 2 runs (8 atoms, 72 k-points, bands at 7 k-points, spin-polarised): 1.8 to 2.2 min each on 16 vCPUs (Intel Xeon).", "PBEsol+U single point, 2 runs (8 atoms, 12 k-points, spin-polarised): 9 to 10 s each on 4 vCPUs (Intel Xeon).", "PBEsol+U search for the lowest filling of the orbitals (8 atoms, 12 k-points, spin-polarised, light settings): 34 s on 4 vCPUs (Intel Xeon).", "Together these used 68 vCPU-minutes."]}}